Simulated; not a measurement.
{"formula": "YbVO4", "space_group": "I4_1/amd", "property": "relaxed structure and ground state", "method": {"name": "vdW-DF-cx", "program": "VASP 6.6.1", "in_general": "The crystal is relaxed with density functional theory in VASP, a plane-wave PAW code, using vdW-DF-cx, a nonlocal van der Waals functional, with spin. DFT starts from a learned potential's guess (PET-MAD or PET-OMat) where that lies near the starting structure, and from the starting structure too where the guess goes far. A few collinear magnetic orders are tried wherever a moment survives, and the relaxation keeps the starting symmetry unless such an order lowers it. All this is at 0 K, for perfectly ordered crystals, without zero-point energy, spin–orbit coupling or a Hubbard U. VASP gives the energies, forces and stresses, and our own optimiser moves the atoms and the cell, with the stress corrected for the finite cutoff.", "caveats": ["The ground state's runs didn't search the filling of the open d or f shell, so a state of lower energy, perhaps with a gap, may have been missed."]}, "notes": ["Yb's 4f electrons are in the valence. Functionals often place such levels poorly, and we haven't tested vdW-DF-cx on them."], "structure": {"origin_choice": 2, "cell": {"a": 7.063, "c": 6.228}, "sites": [["Yb", "4a", 0, 0.75, 0.125], ["V", "4b", 0, 0.25, 0.375], ["O", "16h", 0, 0.063, 0.2005]], "relaxed_in": "vdW-DF-cx", "starting_structure": "a calculated one from the Materials Project", "before_relaxation": {"space_group": "I4_1/amd", "origin_choice": 2, "cell": {"a": 7.285, "c": 6.414}, "sites": [["Yb", "4a", 0, 0.75, 0.125], ["V", "4b", 0, 0.25, 0.375], ["O", "16h", 0, 0.0632, 0.2066]]}}, "values": {"volume_Å3_per_atom": 12.95, "density_g_per_cm3": 6.16, "formation_energy_eV_per_atom": -2.825, "band_gap_eV": 0.0, "magnetic_order": "ferromagnetic", "net_spin_moment_μB_per_formula_unit": 1.0, "largest_atomic_spin_moment_μB": 0.82}, "notes_on_the_results": {"notes": ["Relaxed YbVO₄: space group I4_1/amd, 12 atoms in the primitive cell, 12.95 Å³ per atom, 6.16 g/cm³", "Neighbours: Yb has 8 O (4 at 2.26 and 4 at 2.42 Å) [distorted YbO₈ triangular dodecahedron]. V has 4 O at 1.71 Å [VO₄ tetrahedron, angles 101 to 114°]. O has 1 V at 1.71 Å and 2 Yb at 2.26 and 2.42 Å. The shortest Yb–V distance is 3.11 Å, Yb–Yb 3.86 Å and V–V 3.86 Å.", "Formation energy: −2.825 eV per atom, from fcc Yb (space group Fm-3m), bcc V (space group Im-3m) and O₂ molecules.", "Magnetism: ferromagnetic, with a net moment of 1.00 μB per formula unit (μ₀M = 0.150 T). The moments within atomic spheres, whose radii are about 0.4 of each atom's shortest bond and so grow with it, are Yb 0.82, O 0.04 μB.", "This is the lowest state found from 14 collinear starts. On the structure relaxed from parallel spins, rougher runs with fewer k-points give the states these energies in meV per Yb, by the share of Yb–Yb pairs that are opposed: parallel, 0; 1/4 at 3.86 Å, 1/4 at 5.86 Å and half at 7.06 Å, +11.5; 1/4 at 3.86 Å, 3/4 at 5.86 Å and half at 7.06 Å, +12.1; half at 3.86 Å, half at 5.86 Å and none at 7.06 Å, +20; all at 3.86 Å, all at 5.86 Å and none at 7.06 Å, +26. With each relaxed and with the full k-points, the best other state lies 9.0 meV per Yb higher. The list leaves out further states, from +23 up.", "Band gap (vdW-DF-cx): none, so it is a metal. The density of states at the Fermi level, averaged over about 0.1 eV, is 2.00 per eV per atom. Its spin polarisation is 100%, in favour of the minority spin. It is a half-metal: the majority spin has a gap of 3.00 eV, with the Fermi level 0.43 eV above the gap's lower edge."]}, "run_times": {"this_calculation": ["VASP, vdW-DF-cx single point, 15 runs (12 atoms): from 1.9 min (5×5×5 k-mesh, light settings) to 16 min (7×7×7 k-mesh, spin-polarised) on 16 vCPUs (AMD EPYC), summing to 80 min.", "VASP, vdW-DF-cx single point, 6 runs (spin-polarised): from 12 min (24 atoms, 48 k-points, light settings) to 6.4 h (48 atoms, 32 k-points, light settings) on 32 vCPUs, summing to 14 h.", "The learned potential PET-OMat, finite-difference Hessian to precondition DFT's relaxation, 4 runs: from 9 s (12 atoms) to 16 s (24 atoms) on 4 vCPUs (AMD EPYC), summing to 48 s.", "VASP, vdW-DF-cx relaxation, 3 runs (12 atoms, spin-polarised): from 18 min (5×5×5 k-mesh, 4 steps) to 47 min (5×5×5 k-mesh, 7 steps) on 16 vCPUs (AMD EPYC), summing to 1.7 h.", "VASP, vdW-DF-cx relaxation (24 atoms, 75 k-points, spin-polarised, 8 steps): 3.1 h on 32 vCPUs (AMD EPYC).", "VASP, vdW-DF-cx single point, unfinished (48 atoms, 96 k-points, spin-polarised): 10 h on 32 vCPUs (AMD EPYC).", "VASP, vdW-DF-cx single point with band energies (12 atoms, 384 k-points, bands at 107 k-points, spin-polarised): 19 min on 16 vCPUs (AMD EPYC).", "Together these used 907 vCPU-hours."]}}